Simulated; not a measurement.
{"material": "amorphous W₅₄P₂₂Ti₁₈Ta₆", "family": "amorphous metals", "design": {"base": "W", "second": "Ta", "second_percent": 6, "third": "Ti", "third_percent": 18, "fourth": "P", "fourth_percent": 22}, "nominal_atomic_percent": {"P": 22.0, "Ta": 6.0, "Ti": 18.0, "W": 54.0}, "method": "One cell of this glass, which learned potentials quenched from the melt and DFT then relaxed. One cell's values scatter about the glass's. So fast a quench leaves more disorder than a real glass has, and the composition may really crystallise or unmix. VASP then calculated the cells in r²SCAN at one k-point, without spin. A cell counts as relaxed if no force is over 0.15 eV/Å. For the moduli, our DFT code relaxed the atoms of this cell further, to a tolerance of 0.01 eV/Å, in r²SCAN at one k-point, at VASP's volume and with spin treated as in VASP. No atom moved by more than 0.01 Å. Our DFT code then relaxed the atoms again under each of six strains, at ±1%. A cell gives no moduli if an atom then moves by over 0.15 Å. One k-point is coarse for a metal, so a finer mesh could move the moduli either way. The moduli are Voigt's averages, an upper bound. Neighbours are counted within the mean of their solid-angle shells (but within 0.4 Å of the sum of their covalent radii for a pair of B or P with B, Si, P or Ge), and their means are over the atoms. The mean bond length averages each kind of bond's median. The formation energy is from the elements' crystals and molecules, whose runs had their own cutoff and k-meshes, with no correction.", "check_against_measurements": {"summary": "Against measurements on amorphous metals, this method's mean error, and its root-mean-square error in a change, were: density 3% high and 9% (31 cases); Young's modulus 9% low and 17% (58 cases, and 2 with no value). Over amorphous materials of all sorts, they were 1% high and 2% for 50 bond lengths, and 1% high and 13% for 53 coordination numbers. No formation energy or thermal conductivity was compared. Magnetisations were compared almost only for alloys rich in Fe, Co and Ni. The spins start parallel, so a dilute alloy can keep a moment here and really be no ferromagnet, as Co₄₅Y₅₅ did, with 0.12 T. Moduli for which DFT relaxed the atoms under strain, as here, weren't compared with measurements. In those that were, a learned potential proposed how the atoms shift, which relaxes them less fully, and so gives stiffer values. So this record's method is probably further below measured moduli, on average, than that comparison shows.", "properties": {"density": {"bar": "missed, with an error in a change of 9%, against a bar of 5.5% and 80% for predicting no change", "least_change_taken_as_resolved": "10%"}, "Young's modulus": {"bar": "unchecked", "least_change_taken_as_resolved": "22%"}}}, "atoms_in_the_cell": {"P": 22, "Ta": 6, "Ti": 18, "W": 54}, "density_g_per_cm3": 13.293, "youngs_modulus_gpa": 188.88, "mean_coordination": 12.04, "mean_bond_length_angstrom": 2.813, "formation_energy_ev_per_atom": -0.16, "bulk_modulus_gpa": 216.353, "shear_modulus_gpa": 69.723, "failures": [], "structure_from_the_learned_potential": {"cubic_cell_side_angstrom": 11.633, "positions_angstrom": {"P": [[4.308, 6.422, 8.795], [6.121, 2.8, 10.395], [7.829, 2.131, 1.116], [0.954, 11.148, 5.192], [4.992, 9.334, 0.193], [2.636, 10.0, 7.473], [2.689, 2.361, 7.049], [10.715, 10.576, 8.471], [1.302, 6.685, 6.432], [1.443, 0.668, 10.208], [0.874, 8.791, 2.251], [1.538, 8.906, 10.311], [9.802, 8.723, 3.993], [0.033, 3.132, 6.178], [7.178, 2.287, 7.477], [10.318, 6.965, 8.697], [8.137, 11.529, 10.495], [3.105, 1.509, 1.467], [5.832, 5.395, 1.049], [11.001, 2.836, 9.5], [5.952, 2.829, 3.984], [4.735, 10.964, 9.891]], "Ta": [[8.251, 11.503, 7.198], [2.036, 3.2, 9.445], [8.168, 4.01, 2.832], [6.311, 7.726, 7.954], [5.526, 5.259, 3.57], [9.243, 11.441, 1.227]], "Ti": [[3.435, 7.885, 6.701], [6.768, 4.933, 8.861], [11.577, 5.021, 7.81], [6.06, 0.087, 0.359], [0.576, 8.432, 8.069], [5.256, 2.997, 1.406], [1.369, 1.815, 4.327], [7.992, 1.863, 5.121], [0.583, 1.404, 1.103], [0.296, 1.16, 7.913], [1.001, 6.289, 1.977], [6.218, 0.803, 9.023], [5.203, 1.357, 6.29], [3.223, 0.475, 8.441], [7.601, 4.393, 11.513], [3.44, 10.666, 5.181], [0.914, 8.562, 4.767], [5.598, 7.141, 10.926]], "W": [[6.949, 0.824, 2.86], [2.793, 4.969, 7.461], [5.37, 8.302, 4.924], [6.215, 10.998, 4.96], [9.961, 2.829, 0.309], [3.571, 5.889, 1.472], [7.461, 9.252, 3.121], [4.482, 4.587, 10.57], [5.43, 7.695, 2.236], [5.271, 5.834, 6.467], [0.245, 4.541, 11.076], [10.599, 1.116, 5.494], [5.261, 10.215, 7.287], [7.889, 8.891, 5.829], [10.558, 10.062, 6.068], [4.212, 1.155, 3.563], [6.938, 4.066, 5.871], [3.088, 6.076, 4.58], [8.993, 8.836, 8.092], [2.315, 6.259, 10.521], [8.506, 5.991, 7.222], [7.78, 6.546, 4.53], [10.224, 6.318, 3.38], [3.126, 8.353, 3.433], [11.448, 3.893, 2.412], [10.581, 0.501, 10.424], [9.741, 4.286, 5.073], [2.241, 10.944, 2.585], [4.889, 10.326, 2.532], [3.01, 10.976, 11.602], [2.819, 8.379, 0.732], [9.985, 1.816, 3.029], [3.784, 8.83, 9.395], [0.728, 4.957, 4.799], [11.399, 7.303, 10.846], [7.796, 6.711, 1.677], [3.88, 3.599, 5.348], [8.431, 2.232, 9.669], [2.403, 3.719, 0.506], [4.018, 1.693, 10.769], [10.075, 8.429, 1.434], [11.25, 10.901, 3.114], [0.337, 10.249, 0.358], [4.794, 3.182, 8.177], [7.377, 9.247, 0.544], [9.543, 4.862, 9.714], [10.439, 7.172, 5.957], [9.451, 3.051, 7.419], [6.847, 9.702, 9.598], [2.689, 3.787, 3.011], [9.664, 9.589, 10.556], [8.4, 7.172, 10.455], [9.928, 5.628, 0.812], [8.843, 11.116, 4.255]]}}, "structure_relaxed_by_dft": {"cubic_cell_side_angstrom": 11.619, "positions_angstrom": {"P": [[4.317, 6.307, 8.78], [6.091, 2.752, 10.41], [7.756, 2.155, 1.062], [0.963, 11.109, 5.09], [4.984, 9.346, 0.187], [2.697, 9.977, 7.484], [2.662, 2.473, 7.034], [10.602, 10.706, 8.352], [1.236, 6.768, 6.441], [1.434, 0.777, 10.182], [0.88, 8.736, 2.192], [1.581, 8.831, 10.24], [9.822, 8.734, 3.974], [0.04, 3.211, 6.173], [7.192, 2.326, 7.528], [10.302, 7.013, 8.72], [8.143, 11.464, 10.462], [3.109, 1.364, 1.469], [5.792, 5.392, 1.074], [11.016, 2.86, 9.55], [5.967, 2.785, 3.999], [4.718, 10.939, 9.874]], "Ta": [[8.228, 11.482, 7.196], [2.099, 3.339, 9.419], [8.102, 3.971, 2.841], [6.312, 7.699, 7.919], [5.482, 5.254, 3.563], [9.24, 11.464, 1.183]], "Ti": [[3.457, 7.853, 6.714], [6.712, 4.96, 8.894], [11.61, 5.018, 7.852], [6.049, 0.128, 0.289], [0.469, 8.623, 8.046], [5.194, 2.966, 1.445], [1.708, 1.783, 4.723], [8.004, 1.797, 5.145], [0.578, 1.266, 1.145], [0.363, 1.353, 7.906], [0.963, 6.287, 1.968], [6.176, 0.801, 8.978], [5.191, 1.357, 6.273], [3.193, 0.522, 8.417], [7.562, 4.425, 11.472], [3.459, 10.605, 5.172], [0.916, 8.566, 4.705], [5.616, 7.131, 10.909]], "W": [[6.961, 0.82, 2.825], [2.743, 5.035, 7.263], [5.345, 8.29, 4.885], [6.207, 10.956, 4.937], [9.969, 2.831, 0.385], [3.52, 5.804, 1.449], [7.458, 9.191, 3.081], [4.517, 4.547, 10.653], [5.378, 7.689, 2.159], [5.288, 5.796, 6.462], [0.256, 4.595, 11.081], [10.669, 1.145, 5.438], [5.257, 10.213, 7.288], [7.883, 8.912, 5.786], [10.558, 10.049, 5.98], [4.206, 1.114, 3.582], [6.984, 4.042, 5.875], [3.05, 6.031, 4.541], [8.954, 8.849, 8.041], [2.402, 6.199, 10.5], [8.523, 5.942, 7.279], [7.751, 6.505, 4.605], [10.129, 6.321, 3.368], [3.131, 8.325, 3.404], [11.405, 3.876, 2.453], [10.576, 0.53, 10.375], [9.676, 4.224, 5.054], [2.239, 10.851, 2.61], [4.93, 10.298, 2.503], [2.925, 10.906, 11.487], [2.81, 8.316, 0.685], [9.978, 1.79, 3.064], [3.827, 8.77, 9.389], [0.619, 5.051, 4.757], [11.442, 7.327, 10.859], [7.751, 6.673, 1.676], [3.949, 3.642, 5.34], [8.384, 2.198, 9.78], [2.331, 3.612, 0.576], [3.958, 1.69, 10.748], [10.037, 8.408, 1.435], [11.207, 10.808, 3.034], [0.332, 10.197, 0.322], [4.786, 3.186, 8.173], [7.392, 9.235, 0.512], [9.549, 4.867, 9.742], [10.373, 7.174, 5.952], [9.497, 3.046, 7.493], [6.811, 9.67, 9.591], [2.674, 3.744, 3.032], [9.699, 9.571, 10.454], [8.386, 7.183, 10.468], [9.889, 5.624, 0.802], [8.825, 11.105, 4.231]]}}, "run_times": ["tight r²SCAN relaxation in our DFT code, 6 runs (100 atoms): 25 to 108 s each on 16 vCPUs (AMD EPYC, Intel Xeon).", "r²SCAN relaxations in our DFT code at a strain of each sign, 24 runs (100 atoms): 48 to 218 s each on 16 vCPUs (AMD EPYC, Intel Xeon)."]}